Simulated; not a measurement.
{"formula": "Rb2CuCoF6", "space_group": "Cmmm", "property": "magnetic ordering temperature, exchange couplings and magnons", "method": {"name": "r²SCAN+U (U = 2.3 eV on Co) fit to collinear orders' energies, with a classical Monte Carlo", "program": "The DFT code and UppASD 6.0.2", "known_error": "On oxides and fluorides with a U it was mostly too low, and came within a quarter of the measured ordering temperature for 7 of 9 in our first test but only 1 of 11 in a second, where it gave 0.1 to 2 times the measured one, and it was far too high for a ferromagnetic iodide."}, "notes": ["These values belong to the calculated collinear order, which may well not be the real one, and another order would have others.", "The couplings are from the energies of collinear orders, with the relaxed crystal held. 22 runs were made, in cells of up to 40 atoms. The k-meshes have 16 to 48 points.", "The Curie–Weiss temperature is much rougher than an ordering temperature, and can have the wrong sign where couplings compete.", "With a U the couplings and magnons may still be too strong. Classical spins order too low, which can hide that in the temperature.", "The remaining notes are on the crystal's structure and ground state.", "r²SCAN+U can choose the wrong magnetic order, or give one to a crystal that really has none.", "With a U, an order of the d orbitals can distort a crystal far more than it really does."], "caution": "Some of these results are doubtful; see the notes after them.", "values": {"neel_temperature_K": null}, "structure": {"cell": {"a": 8.054, "b": 8.593, "c": 4.048}, "sites": [["Rb", "4e", 0.25, 0.25, 0], ["Cu", "2c", 0.5, 0, 0.5], ["Co", "2d", 0, 0, 0.5], ["F", "2a", 0, 0, 0], ["F", "2b", 0.5, 0, 0], ["F", "4h", 0.2647, 0, 0.5], ["F", "4j", 0, 0.2332, 0.5]], "relaxed_in": "r²SCAN+U (U = 2.3 eV on Co)", "starting_structure": "a calculated one, made by putting other elements into a structure from the Materials Project or the Crystallography Open Database and relaxing it with the learned potential PET-OMat"}, "ground_state": {"method": "r²SCAN+U", "program": "dft", "energy_above_hull_meV_per_atom": 15, "magnetic_order": "antiferromagnetic", "kind_of_order_is_decided_in_this_method": false}, "notes_on_the_results": {"notes": ["This fit gave KCuF₃ five times its measured temperature, so with spins on Cu none of the figures below is given as a value.", "They are fitted to E = −Σ J e·e over pairs of unit vectors, so a positive J favours parallel spins. There are 14 couplings, out to 8.1 Å, which take in those of longer bonds. Of the couplings, 7 are too small to tell from none, and taken as none. The fit misses the energies by 0.29 meV per spin, where those energies span 61 meV per spin. With only 7 of the couplings it misses by 0.67, so the others may be standing in for something else, and the results are rough. The spins are Cu 1.0 and Co 3.0 μB, by the orders' net moments.", "The chief couplings in meV, each with the first atom's number of such neighbours and how their spins lie: Cu–Co −18.1 (2 at 4.03 Å, opposed), −1.2 (2 at 4.30 Å, parallel), −0.34 (4 at 5.71 Å, parallel), −0.33 (4 at 5.90 Å, opposed); Cu–Cu −12.7 (2 at 4.05 Å, opposed); Co–Co −9.3 (2 at 4.05 Å, opposed), −0.5 (2 at 8.05 Å, parallel).", "All of one atom's couplings add up to: Cu +59.2, Co +51.2 meV. In such a sum each counts as positive where it favours this order. In the model, parallel spins lie 60 meV per spin above this order, with the structure held.", "Cooled in UppASD, the model ends in another collinear order, 1.1 meV per spin below this order. That gain is 3.8% of the cooled state's energy. In that state the Cu–Co pairs at 4.30 Å that are parallel in this order have a mean cosine of −1.00, and the Cu–Co pairs at 5.90 Å that are opposed in this order have a mean cosine of +1.00.", "In a classical Monte Carlo (UppASD) the cooled state orders at 118 K, against 223 K in mean field. That state isn't the collinear order that was calculated. The Curie–Weiss temperature is −174 K for these classical spins.", "With the same couplings, quantum spins that all had one S would have mean-field and Curie–Weiss temperatures (S + 1)/S times as large as these classical ones. But the model's moments differ in size, and if the real spins do too, no such factor holds.", "The remaining notes are on the crystal's structure and ground state.", "The crystal's relaxation began in space group P4/mmm with 10 atoms in the primitive cell, and didn't keep that symmetry.", "The magnetic order is undecided, since the order that was lowest in rougher runs has no final run on this structure.", "The pattern of the opposed spins is in doubt, since the order that was lowest in rougher runs seems to lack a change of structure by which the ground state gained.", "The crystal has moments on Cu, which has no U, and in our tests on such compounds the gap in r²SCAN+U was typically a third of HSE06's."]}, "run_times": {"this_property": ["r²SCAN+U single point, 22 runs (spin-polarised): from 11 s (20 atoms, 48 k-points) to 2.5 min (40 atoms, 18 k-points) on 16 vCPUs (Intel Xeon), summing to 15 min.", "UppASD, classical Heisenberg Monte Carlo temperature scan with the model's ground state (4 spins and 30 couplings per cell, supercells of some thousands of spins): 25 s on 16 vCPUs (AMD EPYC).", "Together these used 4.0 vCPU-hours."]}}